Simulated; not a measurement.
{"formula": "SrAu3", "space_group": "Pmmm", "property": "optical response and colour of a metal", "method": {"name": "r²SCAN", "program": "dft", "known_error": "In our tests on 21 metals, its reflectance near 633 nm missed the measured one by 4 percentage points in the median, but by 19 to 28 in copper, TiN and AuAl₂, and in an earlier test by 38 in VN."}, "notes": ["The spectrum is that of independent particles, without local fields or spin–orbit coupling. The free electrons' damping isn't calculated, but taken as 0.1 eV. The transitions between bands are smeared by 0.1 eV, and their lifetimes, which would smooth peaks and dips, are left out.", "A reflectance is a flat surface's at normal incidence, and the colour is that of its mirror reflection in daylight. They and ε are means over polarisations. The film is free-standing and has that mean ε, and the sunlight is AM1.5G. The sphere is far smaller than the wavelength, and a value for a range is a mean over photon energy.", "r²SCAN puts the filled d bands of Au too high, so any transitions from them begin too low, in a true metal by some tenths of an eV.", "The lowest plasmon is taken as the first energy at which ε₁ rises through zero with an ε₂ under 2, or under 5 if that zero is sharp. The strongest peak of energy loss can lie far higher. Over 8 eV ε₁ often grazes zero, so the plasmon can be many eV wide, and another zero could have counted. Its energy hasn't been tested against measurement."], "structure": {"cell": {"a": 3.892, "b": 4.754, "c": 5.402}, "sites": [["Sr", "1a", 0, 0, 0], ["Au", "1d", 0.5, 0, 0.5], ["Au", "2t", 0.5, 0.5, 0.2466]], "relaxed_in": "r²SCAN", "starting_structure": "a calculated one from the Alexandria database"}, "values": {"unscreened_plasma_energy_of_free_electrons_eV": 5.4, "least_unscreened_plasma_energy_over_polarisations_eV": 3.66, "polarisation_of_plasmon_and_onset": "along b", "lowest_plasmon_eV": 8.22, "interband_onset_eV": null, "reflectance_percent": {"450 nm": 49, "550 nm": 50, "633 nm": 50, "650 nm": 50}, "permittivity_at_633_nm": {"ε1": -7.1, "ε2": 15}, "interband_ε2": {"0.5 eV": 1.6, "0.75 eV": 1.6, "1 eV": 3.7, "1.25 eV": 9.7, "1.5 eV": 21, "2 eV": 13, "3 eV": 5.3, "5 eV": 4.2}, "plasmonic_quality_−ε1/ε2_at_633_nm": 0.48, "colour_CIELAB": {"L*": 76, "a*": 0, "b*": 1, "C*": 1}, "sunlight_absorbed_by_an_opaque_piece_percent": 46, "daylight_through_a_10_nm_film_percent": 38, "width_of_hyperbolic_range_eV": 0.0, "absorption_of_a_small_sphere_in_water_um2_per_um3": {"400 to 700 nm": 16, "700 to 1350 nm": 11}, "mean_interband_ε2_from_800_to_2500_nm": 7.0}, "ground_state": {"method": "r²SCAN", "program": "dft", "energy_above_hull_meV_per_atom": 54, "magnetic_order": "none"}, "notes_on_the_results": {"notes": ["The free electrons' plasma energy is 5.40 eV (3.7 along a, 6.2 along b and 5.9 along c). The plasmon is given for light polarised along b, where the crystal conducts best. That polarisation's ε₁ first rises through zero at 1.13 eV, but with an ε₂ of 14 that is too damped to count as a plasmon. The lowest zero that is sharp, or has little loss, is the plasmon at 8.22 eV. By axis, the lowest plasmons are: 1.38 eV along a, none under 8 eV (a zero at 1.13 eV is too damped) along b and none under 8 eV (a zero at 1.15 eV is too damped) along c.", "Up to 8 eV, the mean ε₂ of the transitions between bands has local peaks of 23 at 1.6 eV and 7.5 at 3.6 eV. For light polarised along b, the ε₂ of the transitions between bands is already over 1 at 0.3 eV, the lowest energy that is looked at, so no onset is given. A clear window, in which it stays under 1 just above the plasmon, is looked for only where the plasmon lies under 5 eV.", "At 633 nm, by axis, ε is 4.2 + 1.2i along a, −14 + 19i along b and −11 + 24i along c. Depending on the polarisation, it reflects 13% along a, 70% along b and 67% along c, a contrast of 57 points.", "Between 0.5 and 5 eV, a small sphere of it in water absorbs with its most prominent peak at 1.15 eV, where its cross-section for each volume is 32 μm² per μm³ and ε is −3.4 + 1.6i for the polarisation that absorbs most. By 5 eV that cross-section has risen further, to 72. The sphere's plasmon needs ε₁ near −3.5 and a small ε₂.", "From 1.52 eV to 8 eV, the highest that is looked at, ε₁ is negative for one polarisation and positive for another, and that is the widest of several such stretches. But to count as hyperbolic it has to be larger in size than ε₂ in both, and no such range is 0.05 eV wide. Within that stretch it comes nearest at 2.68 eV, where ε is 7.1 + 2.1i along a, −7.6 + 8.5i along b and −7.9 + 11i along c.", "The remaining notes are on the crystal's structure and ground state.", "Another structure of this formula, one from Alexandria in space group Pnma, lies 24 meV per atom below the crystal."]}, "run_times": {"this_property": ["r²SCAN single point with independent-particle optics (4 atoms, 588 k-points, 294-point k-mesh for the optics, 69 bands, k·p interpolation between the k-points): 82 s on 4 vCPUs (Intel Xeon)."]}}